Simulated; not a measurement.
{"formula": "Mg3AsN", "space_group": "Pm-3m", "property": "orbital make-up of the electronic states", "method": {"name": "r²SCAN, with Löwdin's projections of the states", "program": "our DFT code", "known_error": "In our tests on 61 crystals, our DFT code and VASP agreed within 0.05 eV on a centre and 1 point on a share nine times in ten, but another choice of orbitals often changes a share by 10 to 60% of itself, and typically moves a centre by 0.1 eV, or by 0.3 for an early metal's d and 0.7 for a metal's p."}, "notes": ["Our DFT code projects the states on free atoms' orbitals, made orthogonal by Löwdin's method, and our own script averages over energy, so counts and shares are approximate.", "A shell's centre is the mean energy of the middle 80% of its filled states, over all its element's atoms, and its marks are the means around their 10% and 90% points. Its count includes its share of the bonds, so a formally empty shell has one too.", "What a shell has below the lowest energy that is counted, as in the 2s bands of N, O and F, is left out, so its count can be short.", "Energies are from the valence-band top, and states are counted down to −12 eV, or −17 for As 4s. A shell may have gaps between its marks, so its centre is a mean and needn't be a level. Weight in a distant band can pull a mark far out, and the centre too.", "The shares of the highest filled and the lowest empty state are means over any states that are degenerate with them. Those within 0.3 eV can differ, since a flatter band nearby can outweigh that state.", "The remaining notes are on the crystal's structure and ground state.", "The gap in r²SCAN is typically 20 to 30% too narrow, by our tests."], "caution": "Some of these results are doubtful; see the notes after them.", "values": {"filled_shells": {"As 4s": {"electrons_per_atom": 1.8, "centre_eV": -10.35, "lower_mark_eV": -10.7, "upper_mark_eV": -7.2}, "As 4p": {"electrons_per_atom": 5.0, "centre_eV": -2.12, "lower_mark_eV": -4.8, "upper_mark_eV": -0.6}, "N 2p": {"electrons_per_atom": 5.1, "centre_eV": -3.02, "lower_mark_eV": -4.7, "upper_mark_eV": -1.0}}, "shares_within_0.3_eV_of_the_valence_band_top_percent": {"As 4p": 67, "N 2p": 29, "the rest": 4}, "shares_within_0.3_eV_of_the_conduction_band_bottom_percent": {"As 4s": 1, "As 4p": 1, "N 2p": 1, "the rest": 96}, "shares_of_the_highest_filled_state_percent": {"As 4p": 69, "N 2p": 29, "the rest": 2}, "shares_of_the_lowest_empty_state_percent": {"the rest": 100}}, "structure": {"cell": {"a": 4.204}, "sites": [["Mg", "3c", 0, 0.5, 0.5], ["As", "1a", 0, 0, 0], ["N", "1b", 0.5, 0.5, 0.5]], "relaxed_in": "r²SCAN", "starting_structure": "a calculated one from the Materials Project"}, "ground_state": {"method": "r²SCAN", "program": "our DFT code", "energy_above_hull_meV_per_atom": 0, "magnetic_order": "none"}, "notes_on_the_results": {"notes": ["The rest of the states lies in shells that aren't named, such as most elements' outer s, or in no orbital, as between the atoms. At the conduction-band bottom it is so large that the named shells are a poor description. Most metals' empty p shells aren't projected on, so their neighbours' counts and shares take in part of that weight."]}, "run_times": {"this_property": ["Our DFT code, r²SCAN single point with density of states (5 atoms, 6×6×6 k-mesh, 13×13×13 k-mesh for the density of states): 5 s on 4 vCPUs (AMD EPYC)."]}}